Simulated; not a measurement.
{"formula": "FeCo14Zn", "space_group": "Amm2", "property": "relaxed structure and formation energy", "method": {"name": "r²SCAN", "program": "dft", "known_error": "On magnetic metals in our tests, it missed measured formation enthalpies by 0.08 eV per atom and volumes by 2% on average. Its competing phases and elements may have used any of our builds. Put on one zero, their energies agreed within 0.13 meV per atom in nine of ten, but about one magnetic run in fifty ended in another state."}, "notes": ["A learned potential took the relaxation's first steps, and DFT finished it. No distortion of lower symmetry was looked for, except any that an order of spins or orbitals brings, so the crystal may be unstable against one.", "The hull is built from a list of measured and predicted phases of these elements, in the same method. Most of those were relaxed by a learned potential and then loosely by DFT, which in a few left the potential's cell as it was.", "In our tests the cohesive energies of 22 transition metals missed by 0.4 eV per atom on average, and a compound carries its elements' errors in proportion.", "The states at the Fermi level are averaged over about 0.1 eV.", "A label such as Co1 counts that element's sites, in the structure's order.", "Our list of phases has no other structure of this formula, so none was compared.", "r²SCAN puts the magnetic metals Cr, Fe and Co too low in energy beside many of their compounds, so one that has been made can seem unstable, most of all where that element is among its competing phases. In our tests, the formation energies of CoSb, Co₂P, Zr₂Co, HfCo₂, FeGe, FeSi and Cr₃Si lay about 0.1 to 0.2 eV per atom above measured ones, but those of Pt's alloys with Cr or Fe (CrPt₃, FePt, FePt₃ and Fe₃Pt) lay about as far below.", "r²SCAN can give a metal moments that are too large, or that the real one lacks, and can choose the wrong order."], "structure": {"cell": {"a": 8.133, "b": 4.99, "c": 8.632}, "sites": [["Fe", "2a", 0, 0, 0], ["Co", "2b", 0.5, 0, 0.1701], ["Co", "2b", 0.5, 0, 0.6713], ["Co", "4c", 0.256, 0, 0.8364], ["Co", "4c", 0.2492, 0, 0.3351], ["Co", "4d", 0, 0.2456, 0.2512], ["Co", "4e", 0.5, 0.247, 0.9193], ["Co", "8f", 0.2558, 0.2523, 0.0879], ["Zn", "2a", 0, 0, 0.5049]], "relaxed_in": "r²SCAN", "before_relaxation": {"source": "a calculated one from the Alexandria database", "space_group": "Amm2", "cell": {"a": 8.138, "b": 5.037, "c": 8.648}, "sites": [["Fe", "2a", 0, 0, 0], ["Co", "2b", 0.5, 0, 0.1599], ["Co", "2b", 0.5, 0, 0.6602], ["Co", "4c", 0.2507, 0, 0.8256], ["Co", "4c", 0.2538, 0, 0.325], ["Co", "4d", 0, 0.2472, 0.2475], ["Co", "4e", 0.5, 0.2493, 0.9098], ["Co", "8f", 0.2568, 0.2486, 0.0789], ["Zn", "2a", 0, 0, 0.4986]]}}, "values": {"formation_energy_eV_per_atom": 0.03, "energy_above_hull_meV_per_atom": 65, "cohesive_energy_eV_per_atom": 4.49, "band_gap_eV": 0.0, "states_at_fermi_level_per_eV_per_atom": 0.8, "unenhanced_sommerfeld_coefficient_mJ_per_K2_per_mol_of_atoms": 1.88, "density_g_per_cm3": 8.97, "volume_Å3_per_atom": 10.95, "magnetic_order": "ferromagnetic", "kind_of_order_is_decided_in_this_method": true, "net_moment_μB_per_formula_unit": 27.71, "dimensions_of_bonding": 3, "is_polar": true, "nearest_neighbours_Å": {"Co–Co": 2.44, "Co–Zn": 2.48, "Fe–Co": 2.49}, "neighbours": {"Fe": "10 Co (4 at 2.49, 2 at 2.52 and 4 at 2.55 Å) and 2 Zn at 2.50 Å [anticuboctahedron]", "Co1, Co2 and Co6": "12 Co at 2.44 to 2.53 Å [anticuboctahedron]", "Co3": "11 Co at 2.44 to 2.55 Å and 1 Fe at 2.52 Å [cuboctahedron]", "Co4": "11 Co at 2.48 to 2.51 Å and 1 Zn at 2.50 Å [cuboctahedron]", "Co5": "8 Co at 2.45 to 2.55 Å, 2 Zn at 2.48 and 2.51 Å and 2 Fe at 2.49 Å [anticuboctahedron]", "Co7": "10 Co at 2.45 to 2.52 Å, 1 Zn at 2.52 Å and 1 Fe at 2.55 Å [cuboctahedron]", "Zn": "10 Co at 2.48 to 2.52 Å and 2 Fe at 2.50 Å [anticuboctahedron]"}, "lowest_mixture_of_other_formulas": [{"formula": "Co", "share_of_atoms": 0.75}, {"formula": "Fe3Co4", "space_group": "I4/mmm", "share_of_atoms": 0.146, "formation_energy_eV_per_atom": -0.189, "structure_is_from": "Alexandria"}, {"formula": "Co2Zn3", "space_group": "P4_132", "share_of_atoms": 0.104, "formation_energy_eV_per_atom": -0.069, "structure_is_from": "our own calculations"}], "energy_above_that_mixture_meV_per_atom": 65}, "notes_on_the_results": {"notes": ["The formation energy is relative to ferromagnetic bcc Fe, ferromagnetic fcc Co (lower in r²SCAN than its usual form) and hcp Zn."]}, "run_times": {"relaxation_and_ground_state": ["The learned potential PET-OMat, first guess at the structure, which DFT may not use (16 atoms): 9 s on 4 vCPUs (AMD EPYC).", "r²SCAN single point, 2 runs (16 atoms): 46 s (48 k-points, spin-polarised) and 49 s (256 k-points, light settings) on 4 vCPUs (Intel Xeon).", "r²SCAN single point, 48 runs (spin-polarised): from 14 s (16 atoms, 256 k-points, light settings) to 3.2 min (16 atoms, 1,200 k-points) on 16 vCPUs, summing to 52 min.", "r²SCAN relaxation, 5 runs (spin-polarised): from 45 s (16 atoms, 256 k-points, 8 steps) to 5.5 min (32 atoms, 128 k-points, 9 steps) on 16 vCPUs, summing to 13 min.", "r²SCAN single point with band energies (16 atoms, 1,200 k-points, bands at 219 k-points, spin-polarised): 1.7 min on 16 vCPUs (AMD EPYC).", "Together these used 18 vCPU-hours."]}}